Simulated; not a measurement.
{"material": "β-Al₀.₇₅In₀.₂₅GaO₃/β-Ga₂O₃ on β-AlGaO₃(010)", "family": "junctions of β-Ga₂O₃'s alloys", "design": {"substrate": "beta-AlGaO3", "face": "010", "first": "beta-Al0.75In0.25GaO3", "second": "beta-Ga2O3"}, "junction": "β-Al₀.₇₅In₀.₂₅GaO₃/β-Ga₂O₃ on β-AlGaO₃(010)", "structure": "β-gallia", "substrate": "β-AlGaO₃", "face": "(010)", "method": {"program": "dft", "version": "0.2.0 for most permittivities and relaxations of superlattices", "settings": "PAW at 520 eV. Each layer is relaxed in r²SCAN as a strained bulk crystal. Its band edges are those of a dielectric-dependent hybrid, which is PBE0 with its share of exact exchange set once to the inverse of the layer's electronic permittivity in r²SCAN. r²SCAN adds the shifts from a finer k-mesh and from spin–orbit coupling. The potentials at the atoms of an r²SCAN superlattice line up the two layers, whose middles are held while the interfaces relax, and the barriers are the mean of its two interfaces'."}, "check_against_measurements": {"summary": "The barrier for electrons was compared with 10 measured junctions of β-(Al,Ga)₂O₃ on β-Ga₂O₃ (Bhuiyan et al., 2020, 2021 and 2023; Wakabayashi et al., 2018), each a valence offset from photoemission plus measured gaps, with up to 52% Al, which was rounded to eighths. Its mean error was 0.07 eV in a value and 0.12 eV in a change between two junctions, but nine of the ten come from one laboratory and are uncertain by 0.15 to 0.2 eV, and four are on (100), which isn't offered here since its calculated value depends by up to 0.2 eV on where the alloy's cell is cut. The barrier for holes, on which the type of alignment rests, failed its check, and the face's effect, alloys with In or more Al, other substrates and the gaps are unchecked.", "properties": {"barrier for electrons": {"bar": "met", "least_change_taken_as_resolved": "0.2 eV"}}, "failed": {"barrier for holes": "an error in a change of 0.133 eV, against a bar of 0.06 and 0.125 for predicting no change"}}, "warnings": "An alloy is one small ordered cell, the interfaces are undoped, and the atoms don't vibrate. Whether a layer could be grown, or would relax its strain, separate or take another structure, is untested.", "definitions": "The barrier for electrons is the second layer's conduction edge less the first's, and that for holes is the first's valence edge less the second's. Of the four methods, the last is the result, and the only one that the check against measurements speaks of. The substrate only sets the lattice in the plane. Strain is positive under tension, against a lattice that in an alloy is interpolated linearly between calculated ones.", "barriers_from_the_first_layer_into_the_second_eV": {"r²SCAN": {"electrons": -0.485, "holes": 0.239}, "HSE06": {"electrons": -0.434, "holes": 0.227}, "dielectric-dependent hybrid": {"electrons": -0.515, "holes": 0.084}, "that hybrid with spin–orbit coupling": {"electrons": -0.515, "holes": 0.084}}, "calculated_alignment": "between straddling and staggered, as one barrier is under 0.1 eV", "layers": [{"material": "β-Al₀.₇₅In₀.₂₅GaO₃", "is_an_ordered_model_of_an_alloy": true, "strains_along_the_cell_vectors_in_the_plane_percent": [-1.31, -1.93], "principal_strains_in_the_plane_percent": [-2.28, -1.17], "strain_along_the_growth_percent": 0.59, "mean_bonds_A": {"In–O": 2.115, "Al–O": 1.935, "Ga–O in tetrahedra": 1.833}, "electronic_permittivity_r2scan": 3.47, "share_of_exact_exchange": 0.288, "orbitals_of_the_edges_r2scan": {"valence": {"O 2p": 0.982, "Ga 3d": 0.01}, "conduction": {"O 2s": 0.299, "O 2p": 0.074, "In 5s": 0.145, "Al 3s": 0.12, "Ga 4s": 0.349, "Ga 4p": 0.006}}, "gap_eV": {"r²SCAN": 3.436, "HSE06": 4.547, "dielectric-dependent hybrid": 5.664, "that hybrid with spin–orbit coupling": 5.665}, "structure_before_relaxing_A": {"symbols": ["O", "O", "O", "O", "O", "O", "O", "O", "O", "O", "O", "O", "In", "Al", "Al", "Al", "Ga", "Ga", "Ga", "Ga"], "cell": [[5.714, 0.0, 0.0], [-2.896094, 11.677226, 0.0], [0.0, 0.0, 3.068975]], "positions": [[0.150684, 1.926742, 0.0], [2.715958, 2.02016, 0.0], [0.032035, 5.791904, 0.0], [2.78587, 5.885322, 0.0], [0.101948, 9.657066, 0.0], [2.667221, 9.750483, 0.0], [4.233918, 0.046709, 1.534487], [1.549995, 3.818453, 1.534487], [4.115268, 3.911871, 1.534487], [-1.297363, 7.765355, 1.534487], [1.267911, 7.858773, 1.534487], [-1.416012, 11.630517, 1.534487], [2.935132, 3.970257, 0.0], [-0.117226, 7.706969, 0.0], [1.330821, 1.868356, 1.534487], [1.487085, 9.80887, 1.534487], [4.281982, 1.05095, 0.0], [-1.464076, 10.626275, 0.0], [-0.016029, 4.787663, 1.534487], [2.833934, 6.889563, 1.534487]]}, "structure_after_relaxing_A": {"symbols": ["O", "O", "O", "O", "O", "O", "O", "O", "O", "O", "O", "O", "In", "Al", "Al", "Al", "Ga", "Ga", "Ga", "Ga"], "cell": [[5.714, 0.0, 0.0], [-2.896094, 11.677226, 0.0], [0.0, 0.0, 3.054828]], "positions": [[0.152391, 1.783812, 0.0], [2.619429, 1.845287, 0.0], [0.074913, 5.93064, 0.0], [2.826936, 6.080165, 0.0], [0.120419, 9.660192, 0.0], [2.607488, 9.710445, 0.0], [4.223748, -0.060343, 1.527414], [1.439249, 3.706234, 1.527414], [4.309629, 3.846703, 1.527414], [-1.195314, 7.846161, 1.527414], [1.236474, 7.94341, 1.527414], [-1.474004, 11.595305, 1.527414], [2.935277, 3.984582, 0.0], [-0.07152, 7.783129, 0.0], [1.261403, 1.757128, 1.527414], [1.450511, 9.812253, 1.527414], [4.243989, 0.957786, 0.0], [-1.497385, 10.587284, 0.0], [0.041719, 4.907767, 1.527414], [2.873706, 7.094316, 1.527414]]}}, {"material": "β-Ga₂O₃", "is_an_ordered_model_of_an_alloy": false, "strains_along_the_cell_vectors_in_the_plane_percent": [-1.64, -1.82], "principal_strains_in_the_plane_percent": [-1.89, -1.61], "strain_along_the_growth_percent": 1.13, "mean_bonds_A": {"Ga–O": 1.986, "Ga–O in tetrahedra": 1.833}, "electronic_permittivity_r2scan": 3.74, "share_of_exact_exchange": 0.267, "orbitals_of_the_edges_r2scan": {"valence": {"O 2p": 0.985, "Ga 3d": 0.013}, "conduction": {"O 2s": 0.325, "O 2p": 0.012, "Ga 4s": 0.657, "Ga 4p": 0.005}}, "gap_eV": {"r²SCAN": 3.189, "HSE06": 4.34, "dielectric-dependent hybrid": 5.233, "that hybrid with spin–orbit coupling": 5.234}, "structure_before_relaxing_A": {"symbols": ["O", "O", "O", "O", "O", "O", "O", "O", "O", "O", "O", "O", "Ga", "Ga", "Ga", "Ga", "Ga", "Ga", "Ga", "Ga"], "cell": [[5.714, 0.0, 0.0], [-2.896094, 11.677226, 0.0], [0.0, 0.0, 3.071416]], "positions": [[0.150684, 1.926742, 0.0], [2.715958, 2.02016, 0.0], [0.032035, 5.791904, 0.0], [2.78587, 5.885322, 0.0], [0.101948, 9.657066, 0.0], [2.667221, 9.750483, 0.0], [4.233918, 0.046709, 1.535708], [1.549995, 3.818453, 1.535708], [4.115268, 3.911871, 1.535708], [-1.297363, 7.765355, 1.535708], [1.267911, 7.858773, 1.535708], [-1.416012, 11.630517, 1.535708], [2.935132, 3.970257, 0.0], [-0.117226, 7.706969, 0.0], [1.330821, 1.868356, 1.535708], [1.487085, 9.80887, 1.535708], [4.281982, 1.05095, 0.0], [-1.464076, 10.626275, 0.0], [-0.016029, 4.787663, 1.535708], [2.833934, 6.889563, 1.535708]]}, "structure_after_relaxing_A": {"symbols": ["O", "O", "O", "O", "O", "O", "O", "O", "O", "O", "O", "O", "Ga", "Ga", "Ga", "Ga", "Ga", "Ga", "Ga", "Ga"], "cell": [[5.714, 0.0, 0.0], [-2.896094, 11.677226, 0.0], [0.0, 0.0, 3.073483]], "positions": [[0.141374, 1.946877, -0.0], [2.70448, 2.01182, -0.0], [0.015856, 5.795228, -0.0], [2.802049, 5.881997, -0.0], [0.113426, 9.665405, -0.0], [2.676532, 9.730349, -0.0], [4.250096, 0.043385, 1.536741], [1.561473, 3.826792, 1.536741], [4.124579, 3.891736, 1.536741], [-1.306673, 7.78549, 1.536741], [1.256432, 7.850433, 1.536741], [-1.432191, 11.633841, 1.536741], [2.944127, 3.973445, -0.0], [-0.126221, 7.703781, -0.0], [1.321826, 1.865168, 1.536741], [1.49608, 9.812058, 1.536741], [4.277087, 1.045911, -0.0], [-1.459182, 10.631315, 0.0], [-0.011134, 4.792702, 1.536741], [2.82904, 6.884524, 1.536741]]}}], "superlattice": {"thicknesses_A": {"β-Al₀.₇₅In₀.₂₅GaO₃": 10.7, "β-Ga₂O₃": 10.8}, "atoms_held": [2, 5, 9, 12, 16, 19, 22, 25, 29, 32, 36, 39, 44, 47, 50, 53, 58, 61, 64, 67, 71, 74, 78, 81, 85, 88, 93, 96, 100, 103, 107, 110, 113, 116, 121, 124, 127, 130, 135, 138], "structure_before_relaxing_A": {"symbols": ["O", "O", "O", "O", "O", "O", "O", "O", "O", "O", "O", "O", "O", "O", "O", "O", "O", "O", "O", "O", "O", "O", "O", "O", "O", "O", "O", "O", "O", "O", "O", "O", "O", "O", "O", "O", "O", "O", "O", "O", "O", "O", "In", "In", "In", "In", "Al", "Al", "Al", "Al", "Al", "Al", "Al", "Al", "Al", "Al", "Ga", "Ga", "Ga", "Ga", "Ga", "Ga", "Ga", "Ga", "Ga", "Ga", "Ga", "Ga", "Ga", "Ga", "O", "O", "O", "O", "O", "O", "O", "O", "O", "O", "O", "O", "O", "O", "O", "O", "O", "O", "O", "O", "O", "O", "O", "O", "O", "O", "O", "O", "O", "O", "O", "O", "O", "O", "O", "O", "O", "O", "O", "O", "O", "O", "Ga", "Ga", "Ga", "Ga", "Ga", "Ga", "Ga", "Ga", "Ga", "Ga", "Ga", "Ga", "Ga", "Ga", "Ga", "Ga", "Ga", "Ga", "Ga", "Ga", "Ga", "Ga", "Ga", "Ga", "Ga", "Ga", "Ga", "Ga"], "cell": [[5.714, 0.0, 0.0], [-2.896094, 11.677226, 0.0], [0.0, 0.0, 21.449089]], "positions": [[0.152391, 1.783812, 0.0], [0.152391, 1.783812, 3.054828], [0.152391, 1.783812, 6.109656], [0.152391, 1.783812, 9.164484], [2.619429, 1.845287, 3.054828], [2.619429, 1.845287, 6.109656], [2.619429, 1.845287, 9.164484], [0.074913, 5.93064, 0.0], [0.074913, 5.93064, 3.054828], [0.074913, 5.93064, 6.109656], [0.074913, 5.93064, 9.164484], [2.826936, 6.080165, 3.054828], [2.826936, 6.080165, 6.109656], [2.826936, 6.080165, 9.164484], [0.120419, 9.660192, 0.0], [0.120419, 9.660192, 3.054828], [0.120419, 9.660192, 6.109656], [0.120419, 9.660192, 9.164484], [2.607488, 9.710445, 3.054828], [2.607488, 9.710445, 6.109656], [2.607488, 9.710445, 9.164484], [1.327654, 11.616883, 1.527414], [1.327654, 11.616883, 4.582242], [1.327654, 11.616883, 7.63707], [1.439249, 3.706234, 1.527414], [1.439249, 3.706234, 4.582242], [1.439249, 3.706234, 7.63707], [1.439249, 3.706234, 10.691898], [4.309629, 3.846703, 1.527414], [4.309629, 3.846703, 4.582242], [4.309629, 3.846703, 7.63707], [-1.195314, 7.846161, 1.527414], [-1.195314, 7.846161, 4.582242], [-1.195314, 7.846161, 7.63707], [-1.195314, 7.846161, 10.691898], [1.236474, 7.94341, 1.527414], [1.236474, 7.94341, 4.582242], [1.236474, 7.94341, 7.63707], [-1.474004, 11.595305, 1.527414], [-1.474004, 11.595305, 4.582242], [-1.474004, 11.595305, 7.63707], [-1.474004, 11.595305, 10.691898], [2.935277, 3.984582, 0.0], [2.935277, 3.984582, 3.054828], [2.935277, 3.984582, 6.109656], [2.935277, 3.984582, 9.164484], [-0.07152, 7.783129, 3.054828], [-0.07152, 7.783129, 6.109656], [-0.07152, 7.783129, 9.164484], [1.261403, 1.757128, 1.527414], [1.261403, 1.757128, 4.582242], [1.261403, 1.757128, 7.63707], [1.450511, 9.812253, 1.527414], [1.450511, 9.812253, 4.582242], [1.450511, 9.812253, 7.63707], [1.450511, 9.812253, 10.691898], [4.243989, 0.957786, 0.0], [4.243989, 0.957786, 3.054828], [4.243989, 0.957786, 6.109656], [4.243989, 0.957786, 9.164484], [-1.497385, 10.587284, 3.054828], [-1.497385, 10.587284, 6.109656], [-1.497385, 10.587284, 9.164484], [0.041719, 4.907767, 1.527414], [0.041719, 4.907767, 4.582242], [0.041719, 4.907767, 7.63707], [2.873706, 7.094316, 1.527414], [2.873706, 7.094316, 4.582242], [2.873706, 7.094316, 7.63707], [2.873706, 7.094316, 10.691898], [0.141374, 1.946877, 12.22864], [0.141374, 1.946877, 15.302123], [0.141374, 1.946877, 18.375606], [2.70448, 2.01182, 12.22864], [2.70448, 2.01182, 15.302123], [2.70448, 2.01182, 18.375606], [2.70448, 2.01182, 0.0], [0.015856, 5.795228, 12.22864], [0.015856, 5.795228, 15.302123], [0.015856, 5.795228, 18.375606], [2.802049, 5.881997, 12.22864], [2.802049, 5.881997, 15.302123], [2.802049, 5.881997, 18.375606], [2.802049, 5.881997, 0.0], [0.113426, 9.665405, 12.22864], [0.113426, 9.665405, 15.302123], [0.113426, 9.665405, 18.375606], [2.676532, 9.730349, 12.22864], [2.676532, 9.730349, 15.302123], [2.676532, 9.730349, 18.375606], [2.676532, 9.730349, 0.0], [4.250096, 0.043385, 10.691898], [4.250096, 0.043385, 13.765381], [4.250096, 0.043385, 16.838864], [4.250096, 0.043385, 19.912347], [1.561473, 3.826792, 13.765381], [1.561473, 3.826792, 16.838864], [1.561473, 3.826792, 19.912347], [4.124579, 3.891736, 10.691898], [4.124579, 3.891736, 13.765381], [4.124579, 3.891736, 16.838864], [4.124579, 3.891736, 19.912347], [-1.306673, 7.78549, 13.765381], [-1.306673, 7.78549, 16.838864], [-1.306673, 7.78549, 19.912347], [1.256432, 7.850433, 10.691898], [1.256432, 7.850433, 13.765381], [1.256432, 7.850433, 16.838864], [1.256432, 7.850433, 19.912347], [-1.432191, 11.633841, 13.765381], [-1.432191, 11.633841, 16.838864], [-1.432191, 11.633841, 19.912347], [2.944127, 3.973445, 12.22864], [2.944127, 3.973445, 15.302123], [2.944127, 3.973445, 18.375606], [-0.126221, 7.703781, 12.22864], [-0.126221, 7.703781, 15.302123], [-0.126221, 7.703781, 18.375606], [-0.126221, 7.703781, 0.0], [1.321826, 1.865168, 10.691898], [1.321826, 1.865168, 13.765381], [1.321826, 1.865168, 16.838864], [1.321826, 1.865168, 19.912347], [1.49608, 9.812058, 13.765381], [1.49608, 9.812058, 16.838864], [1.49608, 9.812058, 19.912347], [4.277087, 1.045911, 12.22864], [4.277087, 1.045911, 15.302123], [4.277087, 1.045911, 18.375606], [-1.459182, 10.631315, 12.22864], [-1.459182, 10.631315, 15.302123], [-1.459182, 10.631315, 18.375606], [-1.459182, 10.631315, 0.0], [-0.011134, 4.792702, 10.691898], [-0.011134, 4.792702, 13.765381], [-0.011134, 4.792702, 16.838864], [-0.011134, 4.792702, 19.912347], [2.82904, 6.884524, 13.765381], [2.82904, 6.884524, 16.838864], [2.82904, 6.884524, 19.912347]]}, "structure_after_relaxing_A": {"symbols": ["O", "O", "O", "O", "O", "O", "O", "O", "O", "O", "O", "O", "O", "O", "O", "O", "O", "O", "O", "O", "O", "O", "O", "O", "O", "O", "O", "O", "O", "O", "O", "O", "O", "O", "O", "O", "O", "O", "O", "O", "O", "O", "In", "In", "In", "In", "Al", "Al", "Al", "Al", "Al", "Al", "Al", "Al", "Al", "Al", "Ga", "Ga", "Ga", "Ga", "Ga", "Ga", "Ga", "Ga", "Ga", "Ga", "Ga", "Ga", "Ga", "Ga", "O", "O", "O", "O", "O", "O", "O", "O", "O", "O", "O", "O", "O", "O", "O", "O", "O", "O", "O", "O", "O", "O", "O", "O", "O", "O", "O", "O", "O", "O", "O", "O", "O", "O", "O", "O", "O", "O", "O", "O", "O", "O", "Ga", "Ga", "Ga", "Ga", "Ga", "Ga", "Ga", "Ga", "Ga", "Ga", "Ga", "Ga", "Ga", "Ga", "Ga", "Ga", "Ga", "Ga", "Ga", "Ga", "Ga", "Ga", "Ga", "Ga", "Ga", "Ga", "Ga", "Ga"], "cell": [[5.714, 0.0, 0.0], [-2.896094, 11.677226, 0.0], [0.0, 0.0, 21.449089]], "positions": [[0.134825, 1.853576, 0.055241], [0.150479, 1.802516, 3.067159], [0.152391, 1.783812, 6.109656], [0.121308, 1.84442, 9.112886], [2.619198, 1.846465, 3.071884], [2.619429, 1.845287, 6.109656], [2.639455, 1.860806, 9.11023], [0.033685, 5.825072, -0.032966], [0.066458, 5.915811, 3.048686], [0.074913, 5.93064, 6.109656], [0.041116, 5.889278, 9.1922], [2.815788, 6.062709, 3.073781], [2.826936, 6.080165, 6.109656], [2.800574, 6.05218, 9.141803], [0.123288, 9.689589, 0.055296], [0.121398, 9.667088, 3.069238], [0.120419, 9.660192, 6.109656], [0.117915, 9.652503, 9.166009], [2.609086, 9.719005, 3.074932], [2.607488, 9.710445, 6.109656], [2.599698, 9.737142, 9.147799], [1.334569, 11.623275, 1.543821], [1.327654, 11.616883, 4.582242], [1.320505, 11.61008, 7.629762], [1.462147, 3.710962, 1.519527], [1.439249, 3.706234, 4.582242], [1.456001, 3.714688, 7.650283], [1.509201, 3.793577, 10.798311], [4.299315, 3.826922, 1.506174], [4.309629, 3.846703, 4.582242], [4.303424, 3.858629, 7.652625], [-1.227325, 7.84421, 1.600864], [-1.195314, 7.846161, 4.582242], [-1.194609, 7.838321, 7.635315], [-1.252175, 7.813335, 10.636211], [1.238545, 7.937452, 1.593715], [1.236474, 7.94341, 4.582242], [1.23451, 7.935319, 7.636718], [-1.47564, 11.619729, 1.543667], [-1.474004, 11.595305, 4.582242], [-1.477464, 11.602232, 7.637095], [-1.45056, 11.592561, 10.689523], [2.955681, 3.98651, -0.051255], [2.942269, 3.981702, 3.049865], [2.935277, 3.984582, 6.109656], [2.963029, 3.980421, 9.215554], [-0.065231, 7.77529, 3.076781], [-0.07152, 7.783129, 6.109656], [-0.074241, 7.756896, 9.158891], [1.278737, 1.779601, 1.559284], [1.261403, 1.757128, 4.582242], [1.27586, 1.772028, 7.615218], [1.447116, 9.812387, 1.566011], [1.450511, 9.812253, 4.582242], [1.449639, 9.806083, 7.630415], [1.45316, 9.80825, 10.666885], [4.253693, 0.976491, 0.031936], [4.247983, 0.967454, 3.06665], [4.243989, 0.957786, 6.109656], [4.247821, 0.948003, 9.150818], [-1.495719, 10.587822, 3.058684], [-1.497385, 10.587284, 6.109656], [-1.493786, 10.581818, 9.156735], [0.042601, 4.87083, 1.535071], [0.041719, 4.907767, 4.582242], [0.05059, 4.900709, 7.639617], [2.855972, 7.076861, 1.550471], [2.873706, 7.094316, 4.582242], [2.874486, 7.085915, 7.637324], [2.842671, 6.996831, 10.705528], [0.12645, 1.877659, 12.234412], [0.141374, 1.946877, 15.302123], [0.141454, 1.899299, 18.370839], [2.692817, 1.990363, 12.233799], [2.70448, 2.01182, 15.302123], [2.689371, 1.991645, 18.375697], [2.636695, 1.863881, 0.060145], [0.045339, 5.85408, 12.262386], [0.015856, 5.795228, 15.302123], [0.036533, 5.839302, 18.344735], [2.813108, 5.916026, 12.205203], [2.802049, 5.881997, 15.302123], [2.809995, 5.897723, 18.393859], [2.812967, 6.065231, 0.0279], [0.121499, 9.67893, 12.179408], [0.113426, 9.665405, 15.302123], [0.118117, 9.680667, 18.363036], [2.633692, 9.713075, 12.155248], [2.676532, 9.730349, 15.302123], [2.673841, 9.710366, 18.383014], [2.638484, 9.707761, 0.081921], [4.236455, -0.035565, 10.70096], [4.240746, 0.028528, 13.773493], [4.250096, 0.043385, 16.838864], [4.244646, 0.030308, 19.910585], [1.555301, 3.823081, 13.769953], [1.561473, 3.826792, 16.838864], [1.515394, 3.789008, 19.813682], [4.218001, 3.87155, 10.867819], [4.12664, 3.90518, 13.78969], [4.124579, 3.891736, 16.838864], [4.20877, 3.850514, 19.748453], [-1.313794, 7.81264, 13.760188], [-1.306673, 7.78549, 16.838864], [-1.290076, 7.84521, 19.91201], [1.249027, 7.92259, 10.642567], [1.257503, 7.863771, 13.764484], [1.256432, 7.850433, 16.838864], [1.244094, 7.885854, 19.913097], [-1.444389, 11.605287, 13.753868], [-1.432191, 11.633841, 16.838864], [-1.45914, 11.583046, 19.919299], [2.932002, 3.971044, 12.282669], [2.944127, 3.973445, 15.302123], [2.928889, 3.964269, 18.330673], [-0.127094, 7.743268, 12.220185], [-0.126221, 7.703781, 15.302123], [-0.120146, 7.737544, 18.365166], [-0.117578, 7.743183, 0.010458], [1.265431, 1.81129, 10.679866], [1.314745, 1.839893, 13.755041], [1.321826, 1.865168, 16.838864], [1.273603, 1.806863, 19.929862], [1.503377, 9.810643, 13.75254], [1.49608, 9.812058, 16.838864], [1.500519, 9.823873, 19.935755], [4.248499, 1.003738, 12.217789], [4.277087, 1.045911, 15.302123], [4.260781, 1.038932, 18.37638], [-1.488133, 10.596689, 12.218507], [-1.459182, 10.631315, 15.302123], [-1.46693, 10.620901, 18.365963], [-1.486697, 10.607302, 0.023732], [0.010473, 4.865198, 10.729661], [-0.010244, 4.802706, 13.765236], [-0.011134, 4.792702, 16.838864], [0.004794, 4.833939, 19.862377], [2.829307, 6.892051, 13.763306], [2.82904, 6.884524, 16.838864], [2.837679, 6.970702, 19.889738]]}}, "run_times": ["r²SCAN relaxation of a strained layer in the DFT code (20 atoms): 61 s on 16 vCPUs (AMD EPYC).", "r²SCAN bands and permittivity of a strained layer in the DFT code (20 atoms): 117 s on 16 vCPUs (AMD EPYC).", "r²SCAN, HSE06, dielectric-dependent hybrid and spin–orbit levels of a strained layer in the DFT code (20 atoms): 224 s on 16 vCPUs (Intel Xeon).", "r²SCAN relaxation of a strained layer in the DFT code (20 atoms): 25 s on 16 vCPUs (AMD EPYC).", "r²SCAN bands and permittivity of a strained layer in the DFT code (20 atoms): 311 s on 16 vCPUs (AMD EPYC).", "r²SCAN, HSE06, dielectric-dependent hybrid and spin–orbit levels of a strained layer in the DFT code (20 atoms): 132 s on 16 vCPUs (AMD EPYC).", "r²SCAN relaxation of the superlattice (140 atoms): 111 s on 16 vCPUs (AMD EPYC)."]}